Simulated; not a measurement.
{"formula": "ErPtSn", "space_group": "P-62m", "property": "surface energy and work function", "of": {"face": "(0 0 0 1)", "terminations": ["Pt2Sn3, with Er3Pt at 1.99 Å beneath it as cut", "Er3Pt, with Pt2Sn3 at 1.99 Å beneath it as cut"]}, "method": {"name": "r²SCAN on a slab", "program": "our DFT code", "known_error": "In our r²SCAN tests, work functions were 0.2 eV too low on average and up to 0.7 (37 faces of 16 crystals), and five elements' mean surface energies within 21% of measurement; compounds' are untested."}, "notes": ["The surface stress is rough: in our test on one face of a metal, it went from 0.8 to 1.9 N/m with the mesh and the thickness.", "The cut breaks 18.8 Er–Sn (3.19 to 3.30 Å), 12.5 Er–Pt (3.01 Å) and 6.3 Pt–Sn (2.77 Å) bonds per nm², for the two new faces together.", "The slab's two sides differ, so its energy and stress are their means, and any pair of numbers is in the order of the terminations.", "The slab is bare and stoichiometric. A learned potential (PET-OMat) chose its cut and starting positions, from which r²SCAN relaxed it, with its middle held. A reconstruction may have been missed, and no other thickness was tried.", "The values leave out spin–orbit coupling.", "The remaining notes are on the crystal's structure and ground state.", "Er is calculated as trivalent, with its 4f electrons held in the core, so their moment and levels are left out. Its PAW file is pslibrary's, regenerated with an added f projector that was set by agreement with VASP.", "The ground state's values with spin–orbit coupling are our DFT code's without it, plus the changes that VASP finds in r²SCAN, since our DFT code can't add it with our PAW files that hold 4f electrons in the core."], "caution": "The crystal's structure or ground state is in some doubt; see the notes after the results.", "values": {"mean_surface_energy_J_per_m2": 1.53, "work_function_eV": [4.76, 3.22], "mean_tensile_surface_stress_averaged_over_directions_N_per_m": 0.8, "outer_atoms_move_out_from_slab_middle_A": [{"Pt": -0.3, "Sn": 0.17}, {"Er": -0.14, "Pt": -0.19}]}, "structure": {"cell": {"a": 7.437, "c": 3.973}, "sites": [["Er", "3f", 0.4046, 0, 0], ["Pt", "1a", 0, 0, 0], ["Pt", "2d", "1/3", "2/3", 0.5], ["Sn", "3g", 0.74, 0, 0.5]], "relaxed_in": "r²SCAN", "starting_structure": "a calculated one from the Materials Project", "slab": {"atoms": 27, "thickness_A": 11.9, "surface_cell": {"a": 7.44, "b": 7.44, "gamma": 120.0}}}, "ground_state": {"method": "r²SCAN", "program": "our DFT code", "energy_above_hull_meV_per_atom": 0, "magnetic_order_without_4f_moments": "none"}, "notes_on_the_results": {"notes": ["The remaining notes are on the crystal's structure and ground state.", "Learned potentials relaxed some other structures of this formula and put them higher, and DFT didn't calculate them, so one may still be lower."]}, "run_times": {"this_property": ["The learned potential PET-OMat, first guess at the structure, which DFT may not use (9 atoms): 8 s on 4 vCPUs (AMD EPYC).", "The learned potential PET-OMat, screening and relaxations of candidate slabs, 3 runs (at most 112 atoms): from 27 s (1 face) to 2.5 min (11 faces) on 16 vCPUs (Intel Xeon), summing to 3.6 min.", "Our DFT code, r²SCAN relaxation in a fixed cell, 3 runs (cell with vacuum): from 15 s (18 atoms, 50 k-points, 4 steps) to 2.1 min (36 atoms, 25 k-points, 5 steps) on 16 vCPUs, summing to 3.2 min.", "Our DFT code, r²SCAN single point, 3 runs (cell with vacuum): from 37 s (36 atoms, 49 k-points) to 45 s (18 atoms, 112 k-points) on 16 vCPUs, summing to 2.0 min.", "Our DFT code, r²SCAN single point, 3 runs (9 atoms): from 48 s (1,088 k-points) to 3.0 min (1,176 k-points) on 4 vCPUs (Intel Xeon), summing to 6.7 min.", "Together these used 2.8 vCPU-hours.", "These runs were for 3 cuts of its faces together."]}}